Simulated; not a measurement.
{"formula": "Ag3GeF7", "space_group": "Cm", "property": "electric field gradients and quadrupole couplings", "method": {"name": "r²SCAN", "program": "dft", "known_error": "In our tests on 74 crystals, 83 quadrupole couplings of various elements lay typically 10% from the measured ones, and within 25% four times in five, though small ones can be far off."}, "notes": ["The gradients are for atoms at rest. Vzz is the tensor's principal value of largest size. A coupling is the size of eQVzz/h, for the isotope's tabulated quadrupole moment Q (Stone, IAEA, INDC(NDS)-0833, 2021). A site's number counts its element's sites in the structure's order.", "The remaining notes are on the crystal's structure and ground state.", "r²SCAN puts Cu's and Ag's filled d levels too high, so such a compound's gap is typically 1 to 2 eV too narrow, and can close."], "caution": "The crystal's structure or ground state is in some doubt; see the notes after the results.", "structure": {"cell": {"a": 7.933, "b": 7.545, "c": 5.74, "beta": 116.8}, "sites": [["Ag", "2a", 0, 0, 0], ["Ag", "4b", 0.0199, 0.2334, 0.4023], ["Ge", "2a", 0.5078, 0, 0.9138], ["F", "2a", -0.0115, 0, 0.6073], ["F", "2a", 0.3855, 0, 0.1173], ["F", "2a", 0.6434, 0, 0.7306], ["F", "4b", 0.1632, 0.3291, 0.1262], ["F", "4b", 0.359, 0.1709, 0.7092]], "relaxed_in": "r²SCAN", "starting_structure": "a calculated one from the Alexandria database"}, "values": {"sites": {"Ag1": {"Vzz_1e21_V_per_m2": -6.23, "asymmetry": 0.42}, "Ag2": {"Vzz_1e21_V_per_m2": 10.6, "asymmetry": 0.7}, "Ge": {"Vzz_1e21_V_per_m2": 1.34, "asymmetry": 0.63, "Vzz_axis": "towards a neighbouring F", "isotope": "73Ge", "quadrupole_coupling_size_MHz": 6.35, "highest_NQR_line_MHz": 1.02}, "F1": {"Vzz_1e21_V_per_m2": -8.45, "asymmetry": 0.76}, "F2": {"Vzz_1e21_V_per_m2": 11.9, "asymmetry": 0.16}, "F3": {"Vzz_1e21_V_per_m2": 11.8, "asymmetry": 0.2}, "F4": {"Vzz_1e21_V_per_m2": 12.3, "asymmetry": 0.41}, "F5": {"Vzz_1e21_V_per_m2": 13.9, "asymmetry": 0.03}}}, "ground_state": {"method": "r²SCAN", "program": "dft", "energy_above_hull_meV_per_atom": 26, "magnetic_order": "none"}, "notes_on_the_results": {"notes": ["By Löwdin's projections, Ge's p orbital along the axis of Vzz holds 0.47 electrons, and the two across it 0.47 each on average. These counts move charge from anions to cations, so they compare only between sites with like neighbours, and to about 0.03 electron. In our tests an imbalance of under 0.2 electron followed the gradient poorly.", "The remaining notes are on the crystal's structure and ground state.", "The crystal's relaxation moved far from the starting structure."]}, "run_times": {"this_property": ["r²SCAN single point with electric field gradients (11 atoms, 245 k-points): 22 s on 4 vCPUs (AMD EPYC).", "r²SCAN single point (11 atoms, 245 k-points): 55 s on 4 vCPUs (Intel Xeon).", "Together these used 5.1 vCPU-minutes."]}}